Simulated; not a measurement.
{"property": "binding energies and charge levels of a defect pair", "host": "monoclinic ZrO₂", "formula": "ZrO2", "space_group": "P2_1/c", "defect": "Al on a site of Zr next to Si on a site of Zr", "symbol": "Al_Zr–Si_Zr", "method": "The defects' values and the gaps are calculated by DFT, and not measured. The main ones are the hybrid HSE06's, with PBE0's and r²SCAN's beside them where those were obtained. The program is the DFT code, a plane-wave PAW code, at 420 eV, with one mean-value k-point in each supercell. In every functional the cell is held at r²SCAN's lattice, and the host's sites and the distances between them are r²SCAN's. At each charge r²SCAN relaxed many starts in the small cell (sites, bonds made or broken, spins and random moves), and the best of those in the main cell. HSE06 then relaxed the best few at the charges that might be stable, with further starts where a carrier might settle on one atom. PBE0, whose gap is wider, relaxed HSE06's lowest states again. Charged cells have Kumagai and Oba's correction (Phys. Rev. B 89, 195205), by our own code, with the static permittivity. Band edges are the perfect crystal's in the same functional, a hybrid's from a coarse mesh plus r²SCAN's change to a fine one, and they aren't shifted to the measured gap. As a check of the size, r²SCAN's lowest structures were relaxed again in the large cell. There is no spin–orbit coupling, dispersion term or vibrational energy. Each run's spin is collinear and fixed. Open shells with no net spin were tried only on dangling bonds in a covalent crystal, or where some moments had turned over by themselves. Holes on separate anions were mostly tried only with parallel spins, so their net spin is undecided.", "known_error": "Against 60 measured levels of pairs, most of them in Si and none a deep one in an oxide, this method's HSE06 missed by 0.09 eV on average and by at most 0.42, so close levels or spins may be in the wrong order, and 14 of the 60 came out metastable or at or beyond a band's edge. Against 18 measured binding energies HSE06 missed by 0.21 eV on average and by at most 0.74, nearly always binding too strongly. Other functionals' values weren't checked against measurements. Levels in wide-gap oxides and nitrides are probably less sure, since they move with the share of exact exchange. The large cell moved about 95% of r²SCAN's levels and bindings by 0.09 eV or less, though it tends to move a layered host's further. Searching 61 defects again, with three times the random moves, found a lower state in HSE06 for 5 of them, by 0.2 to 0.5 eV, and at 7 of 183 stable charges.", "definitions": "The two parts are nearest neighbours of their kinds of site, and an interstitial lies beside its partner or on an atom beside it. A binding energy is the separate parts' energy less the pair's, so it's positive where they attract. At a fixed charge the parts share it in the cheapest way that their counted states allow, which may leave a hole (h⁺) or an electron (e⁻) to the crystal. At a given Fermi level each has its own stable charge, and electrons come and go at that level. A neutral defect is the lowest of its neutral state and its charged ones with their carriers given to the crystal, at the band's edge or self-trapped. Each charge has the lowest sites, shape and spin that were found for it, so a level may join states on unlike sites. Levels are thermodynamic. Stable charges, structures and unlabelled values are HSE06's. A level at or just beyond an edge is of a localised state, and may lie inside the real gap, above all where HSE06's is too narrow. Another functional's values are for the same charges, from its own valence band, and may lie outside its own gap. They're left out where no such state was obtained in it, or its lowest isn't counted. A state isn't counted if a carrier has over 30% of its weight spread on the far half of the atoms, so shallow, hydrogen-like levels are missing, and such a donor or acceptor shows as charged across the gap. Nor is one in which the host breaks down at an extreme charge, by joining its anions with more holes than the parts bring or by further atoms leaving their sites, though most that have a milder charge's shape do count, as do most pairs with v_O at +2. Such states weren't searched in full. A state's energy is its cell's less the perfect cell's, with its electrons exchanged at the valence band's top and no reservoir for its atoms. Its nearest atoms are in Å from its middle. An atom's moment is the spin in its share of the cell, which can be a neighbour's dangling bond's. A small v is a vacancy.", "notes_with_values_in_HSE06_unless_they_name_another_method": ["Some of these results are doubtful; see the notes after them."], "band_gap_eV": {"HSE06": 5.21, "PBE0": 5.97, "r2SCAN": 4.16}, "binding_energies": {"at_fixed_charge": [{"reaction": "Al_Zr(+1) + Si_Zr(+1) → Al_Zr–Si_Zr(+2)", "doubt": "Undecided, since in HSE06 it would move by +0.6 eV with the rearranged states that aren't counted.", "binding_eV": {"HSE06": 0.75, "PBE0": 0.74}}, {"reaction": "Al_Zr(0) + Si_Zr(+1) → Al_Zr–Si_Zr(+1)", "doubt": "Undecided, since in HSE06 it would move by +0.7 eV with the rearranged states that aren't counted.", "binding_eV": {"HSE06": 0.89, "PBE0": 0.88}}, {"reaction": "Al_Zr(0) + Si_Zr(0) → Al_Zr–Si_Zr(0)", "binding_eV": {"HSE06": 1.0, "PBE0": 1.0, "r2SCAN": 1.04, "r2SCAN_in_the_large_cell": 1.02}}, {"reaction": "Al_Zr(-1) + Si_Zr(0) → Al_Zr–Si_Zr(-1)", "binding_eV": {"HSE06": 0.87, "PBE0": 0.87, "r2SCAN": 0.87, "r2SCAN_in_the_large_cell": 0.86}}], "by_fermi_level_in_HSE06": [{"fermi_level": "the host's own trapped hole's", "reaction": "Al_Zr(+1) + Si_Zr(+1) → Al_Zr–Si_Zr(+2)", "binding_eV": {"HSE06": 0.75}}, {"fermi_level": "mid-gap", "reaction": "Al_Zr(-1) + Si_Zr(0) → Al_Zr–Si_Zr(-1)", "binding_eV": {"HSE06": 0.87}}, {"fermi_level": "the conduction band's bottom", "reaction": "Al_Zr(-1) + Si_Zr(-2) → Al_Zr–Si_Zr(-1) + 2 e⁻", "binding_eV": {"HSE06": 0.03}}], "between_neutral_defects_in_HSE06": {"binding_eV": {"HSE06": 1.0}, "with_their_carriers_in_the_crystal": []}}, "stable_charges_in_HSE06": [2, 1, 0, -1], "charge_transition_levels": [{"transition": "(+2/+1)", "above_valence_band_eV": {"HSE06": 0.4, "PBE0": 0.78}, "below_conduction_band_in_HSE06_eV": 4.81}, {"transition": "(+1/0)", "above_valence_band_eV": {"HSE06": 0.65, "PBE0": 1.03}, "below_conduction_band_in_HSE06_eV": 4.56}, {"transition": "(0/-1)", "above_valence_band_eV": {"HSE06": 1.04, "PBE0": 1.42, "r2SCAN": 0.43, "r2SCAN_in_the_large_cell": 0.41}, "below_conduction_band_in_HSE06_eV": 4.17}], "parts_alone": {"Al_Zr": {"stable_charges_in_HSE06": [1, 0, -1], "charge_transition_levels": [{"transition": "(+1/0)", "above_valence_band_eV": {"HSE06": 0.54, "PBE0": 0.92, "r2SCAN": 0.0, "r2SCAN_in_the_large_cell": -0.01}, "below_conduction_band_in_HSE06_eV": 4.67}, {"transition": "(0/-1)", "above_valence_band_eV": {"HSE06": 0.91, "PBE0": 1.3, "r2SCAN": 0.26, "r2SCAN_in_the_large_cell": 0.25}, "below_conduction_band_in_HSE06_eV": 4.3}]}, "Si_Zr": {"stable_charges_in_HSE06": [1, 0, -1, -2], "charge_transition_levels": [{"transition": "(+1/0)", "above_valence_band_eV": {"HSE06": 0.76, "PBE0": 1.15, "r2SCAN": 0.15, "r2SCAN_in_the_large_cell": 0.14}, "below_conduction_band_in_HSE06_eV": 4.45}, {"transition": "(0/-1)", "above_valence_band_eV": {"HSE06": 4.74, "PBE0": 5.12, "r2SCAN": 3.94, "r2SCAN_in_the_large_cell": 3.98}, "below_conduction_band_in_HSE06_eV": 0.47}, {"transition": "(-1/-2)", "above_valence_band_eV": {"HSE06": 4.83, "PBE0": 5.23, "r2SCAN": 4.2, "r2SCAN_in_the_large_cell": 4.2}, "below_conduction_band_in_HSE06_eV": 0.38}]}}, "states": [{"method": "HSE06", "charge": 2, "stable_for_fermi_levels_eV": [0.0, 0.4], "net_spin_μB": 3, "structure": "One Al lies 0.32 Å from a 7-fold site of Zr, with 6 O at 1.89 to 1.97 Å. One Si lies 0.84 Å from a 7-fold site of Zr, with 4 O at 1.63 to 1.65 Å. Those two atoms are 3.21 Å apart. Its largest moments, in μB, are 0.84 on O, 0.66 on O, 0.56 on O, 0.39 on O and 0.32 on O.", "energy_eV": {"HSE06": 7205.914}, "of_which_Kumagai_Oba_correction_eV": -0.306, "nearest_atoms": ["Al 0.49 0.86 -1.26", "Si -0.49 -0.86 1.26", "O -1.17 0.14 2.35", "O -1.42 -2.21 1.26", "O -0.71 -0.36 -0.29", "O 1.15 -0.69 1.42", "O 1.88 -0.33 -1.74", "O -1.11 1.93 -1.32", "O -0.32 0.12 -2.87", "O 1.21 1.85 0.28", "O 1.47 2.26 -2.23", "O 1.22 -0.25 3.50", "Zr -2.44 -1.83 -0.63", "O 0.90 -3.00 3.20", "O 2.92 -3.39 3.97"], "next_state_found": {"method": "HSE06", "higher_by_eV": {"HSE06": 0.03}, "net_spin_μB": 3, "structure": "One Si lies 0.53 Å from a 7-fold site of Zr, with 5 O at 1.67 to 1.82 Å. One Al lies 0.44 Å from a 7-fold site of Zr, with 6 O at 1.87 to 2.03 Å. Those two atoms are 4.07 Å apart. Of the host's other atoms, these have drawn apart: O–Zr from 2.05 to 3.04 Å. Its largest moments, in μB, are 1.12 on O, 0.80 on O, 0.45 on O, 0.36 on O and 0.19 on O."}}, {"method": "HSE06", "charge": 1, "stable_for_fermi_levels_eV": [0.4, 0.65], "net_spin_μB": 2, "structure": "One Al lies 0.33 Å from a 7-fold site of Zr, with 6 O at 1.87 to 2.01 Å. One Si lies 0.81 Å from a 7-fold site of Zr, with 4 O at 1.63 to 1.66 Å and 1 Zr at 2.87 Å. Those two atoms are 3.24 Å apart. Its largest moments, in μB, are 0.64 on O, 0.54 on O, 0.41 on O and 0.34 on O.", "energy_eV": {"HSE06": 7206.315}, "of_which_Kumagai_Oba_correction_eV": -0.22, "nearest_atoms": ["Al 0.42 0.91 -1.27", "Si -0.42 -0.91 1.27", "O -1.11 0.11 2.34", "O -0.63 -0.46 -0.29", "O -1.38 -2.26 1.28", "O 1.21 -0.71 1.43", "O -1.14 1.93 -1.38", "O -0.26 0.11 -2.87", "O 1.23 1.87 0.27", "O 1.92 -0.32 -1.75", "O 1.54 2.27 -2.25", "Zr -2.37 -1.84 -0.64", "O 1.28 -0.26 3.49", "O 1.33 -3.17 0.29", "O 0.98 -3.03 3.20", "O 3.00 -3.38 3.94"], "next_state_found": {"method": "HSE06", "higher_by_eV": {"HSE06": 0.13}, "net_spin_μB": 2, "structure": "One Al lies 0.31 Å from a 7-fold site of Zr, with 6 O at 1.89 to 1.98 Å. One Si lies 0.81 Å from a 7-fold site of Zr, with 4 O at 1.63 to 1.65 Å. Those two atoms are 3.22 Å apart. Its largest moments, in μB, are 0.84 on O, 0.59 on O and 0.35 on O."}}, {"method": "HSE06", "charge": 0, "stable_for_fermi_levels_eV": [0.65, 1.04], "net_spin_μB": 1, "structure": "One Al lies 0.33 Å from a 7-fold site of Zr, with 6 O at 1.87 to 2.02 Å. One Si lies 0.78 Å from a 7-fold site of Zr, with 4 O at 1.64 to 1.66 Å. Those two atoms are 3.25 Å apart. Its largest moments, in μB, are 0.57 on O and 0.38 on O.", "energy_eV": {"HSE06": 7206.961}, "of_which_Kumagai_Oba_correction_eV": 0, "nearest_atoms": ["Al 0.42 0.93 -1.27", "Si -0.42 -0.93 1.27", "O -1.10 0.10 2.34", "O -0.64 -0.46 -0.29", "O -1.41 -2.25 1.27", "O 1.22 -0.69 1.41", "O -1.15 1.94 -1.38", "O -0.27 0.12 -2.87", "O 1.22 1.89 0.27", "O 1.91 -0.30 -1.75", "O 1.53 2.29 -2.25", "Zr -2.38 -1.82 -0.65", "O 1.31 -0.25 3.49", "O 1.31 -3.14 0.30"], "next_state_found": {"method": "HSE06", "higher_by_eV": {"HSE06": 0.17}, "net_spin_μB": 1, "structure": "One Al lies 0.36 Å from a 7-fold site of Zr, with 6 O at 1.87 to 2.01 Å. One Si lies 0.81 Å from a 7-fold site of Zr, with 4 O at 1.65 to 1.66 Å and 1 Zr at 2.87 Å. Those two atoms are 3.14 Å apart. Its largest moments, in μB, are 0.61 on O and 0.37 on O."}}, {"method": "HSE06", "charge": -1, "stable_for_fermi_levels_eV": [1.04, 5.21], "net_spin_μB": 0, "structure": "One Al lies 0.35 Å from a 7-fold site of Zr, with 6 O at 1.86 to 2.01 Å. One Si lies 0.78 Å from a 7-fold site of Zr, with 4 O at 1.65 to 1.67 Å and 1 Zr at 2.88 Å. Those two atoms are 3.16 Å apart.", "energy_eV": {"HSE06": 7207.998}, "of_which_Kumagai_Oba_correction_eV": 0.361, "nearest_atoms": ["Al 0.36 0.93 -1.23", "Si -0.36 -0.93 1.23", "O -1.04 0.10 2.32", "O -0.74 -0.45 -0.31", "O 1.28 -0.72 1.15", "O -1.38 -2.25 1.28", "O -1.19 1.95 -1.34", "O -0.31 0.13 -2.85", "O 1.14 1.91 0.32", "O 1.87 -0.29 -1.73", "O 1.49 2.28 -2.20", "Zr -2.41 -1.82 -0.59", "O 1.26 -3.20 0.37", "O 1.28 -0.20 3.64"], "next_state_found": {"method": "HSE06", "higher_by_eV": {"HSE06": 0.48}, "net_spin_μB": 0, "structure": "One Si lies 0.76 Å from a 7-fold site of Zr, with 4 O at 1.66 to 1.71 Å. One Al lies 0.30 Å from a 7-fold site of Zr, with 6 O at 1.86 to 2.03 Å. Those two atoms are 3.39 Å apart."}}], "search": {"charges_tried": [-5, -4, -3, -2, -1, 0, 1, 2], "r2SCAN_relaxations_in_the_small_cell": 545, "r2SCAN_relaxations_in_the_main_cell": 55, "HSE06_relaxations": 47}, "host_crystal": {"lattice": "relaxed in r²SCAN", "primitive_cell_Å": ["5.1540 0.0000 -0.0098", "0.0000 5.2256 0.0000", "-0.8618 0.0000 5.2606"], "atoms_Å": ["Zr 0.9036 0.2201 1.5249", "Zr 3.3885 5.0055 3.7259", "Zr 3.8195 2.8328 1.0956", "Zr 0.4727 2.3927 4.1552", "O -0.1904 3.8812 2.7459", "O 4.4826 1.3444 2.5049", "O 4.0516 1.2684 5.1352", "O 0.2405 3.9572 0.1156", "O 1.6574 0.8734 3.4432", "O 2.6348 4.3522 1.8076", "O 2.2039 3.4861 4.4379", "O 2.0883 1.7394 0.8129"], "static_permittivity_in_r2SCAN_xx_yy_zz": [22.5, 21.0, 16.8], "supercells": {"small": {"atoms": 72, "nearest_image_Å": 9.6}, "main": {"atoms": 144, "nearest_image_Å": 12.5, "matrix": [[-1, -2, -1], [1, -2, 1], [-2, 1, 1]], "k_point": [0.23, -0.23, 0.208]}, "large": {"atoms": 288, "nearest_image_Å": 16}}}, "notes_on_the_results": {"notes_with_values_in_HSE06_unless_they_name_another_method": ["Al_Zr–Si_Zr(+2) has another spin within 0.1 eV, so its spin is undecided.", "As the cell gives it, Al_Zr–Si_Zr would also take the charge -2 and -3 within 0.3 eV of the conduction band. That isn't counted, as those electrons may be the host's own, and so may those of any level as near to that band.", "Al_Zr–Si_Zr(+1) has a state in which atoms of the host have joined or left their sites to take the further holes, which isn't counted. It would lie under the less positive charges for a Fermi level below 1.49 eV. The state that is given lies 1.30 eV above it.", "Al_Zr–Si_Zr(+2) has a state in which atoms of the host have joined or left their sites to take the further holes, which isn't counted. It would lie under the less positive charges for a Fermi level below 1.22 eV. The state that is given lies 1.58 eV above it.", "Al_Zr(+1) has a state in which atoms of the host have joined or left their sites to take the further holes, which isn't counted. It would lie under the less positive charges for a Fermi level below 1.12 eV. The state that is given lies 0.79 eV above it.", "Al_Zr(+2) has a state in which atoms of the host have joined or left their sites to take the further holes, which isn't counted. It would lie under the less positive charges for a Fermi level below 1.07 eV.", "Si_Zr(-2) has more electrons than such parts usually hold, near the conduction band, so some may be the host's own.", "In HSE06 the host traps a hole by itself, 0.17 eV from the band's edge, so a further one that a defect holds no more than 0.05 eV deeper isn't counted."]}, "run_times": ["search of many r²SCAN relaxations, four at a time, in the small cell, 10 runs (72 atoms): 703 to 2,581 s each on 16 vCPUs (AMD EPYC).", "r²SCAN relaxation, in the main cell, 57 runs: 39 to 299 s each on 8 vCPUs (AMD EPYC, Intel Xeon).", "HSE06 band edges, in the primitive cell (12 atoms): 15 s on 32 vCPUs (AMD EPYC).", "r²SCAN band edges, in the primitive cell, 2 runs (12 atoms): 4 to 33 s each on 32 vCPUs (AMD EPYC).", "HSE06 relaxation, in the main cell, 48 runs: 7 to 22 s each on one H100.", "r²SCAN relaxation, in the large cell, 7 runs: 4 to 15 s each on one H100.", "PBE0 relaxation, in the main cell, 7 runs: 6 to 13 s each on one H100.", "PBE0 band edges, in the primitive cell (12 atoms): 13 s on 32 vCPUs (AMD EPYC)."]}